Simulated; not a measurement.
{"formula": "Ba2Sr6PdPt", "space_group": "Fm-3m", "property": "plasma frequency and Fermi velocity", "method": {"name": "r²SCAN", "program": "The DFT code and BoltzTraP2 26.3.1", "known_error": "In our tests on 28 metals, its plasma frequencies missed the measured ones by 13% in the median and were mostly too high, most of all in the magnets Fe and FeSn, at 1.7 and 2.6 times the measured."}, "notes": ["BoltzTraP2 interpolated the bands from 286 irreducible k-points. The sums over the Fermi surface are at 300 K, without spin–orbit coupling. The plasma frequency is Drude's, unscreened. All electrons are taken to have one mean free path λ, which isn't calculated. Correlations that make electrons heavier are left out.", "These are the figures of the magnetic order that is given, and can change much with that order."], "caution": "The crystal's structure or ground state is in some doubt; see the notes after the results.", "structure": {"cell": {"a": 12.258}, "sites": [["Ba", "8c", 0.25, 0.25, 0.25], ["Sr", "24e", 0.2524, 0, 0], ["Pd", "4a", 0, 0, 0], ["Pt", "4b", 0.5, 0.5, 0.5]], "relaxed_in": "r²SCAN", "starting_structure": "a calculated one from the Alexandria database"}, "values": {"plasma_frequency_eV": 2.47, "rms_fermi_velocity_1e5_m_per_s": 4.51, "resistivity_times_mean_free_path_1e-16_ohm_m2": 37.8, "spin_polarisation_of_current_percent": -26}, "ground_state": {"method": "r²SCAN", "program": "dft", "energy_above_hull_meV_per_atom": 31, "magnetic_order": "ferromagnetic"}, "notes_on_the_results": {"notes": ["The mean plasma frequency is 1.51 eV for the majority spin and 1.96 eV for the minority spin, which add in squares. In these sums the two spins have 0.18 and 0.35 states per eV and atom, with root-mean-square velocities of 4.70 and 4.41 × 10⁵ m/s. With one relaxation time, the current's spin polarisation is 26%, in favour of the minority spin.", "The remaining notes are on the crystal's structure and ground state.", "DFT often gives a metal weak moments that the real one lacks, so this one's may not be real."]}, "run_times": {"this_property": ["r²SCAN single point with band energies, 9 runs (10 atoms, 6×6×6 k-mesh, spin-polarised): from 16 s (bands at 16 k-points) to 60 s (bands at 320 k-points) on 16 vCPUs (AMD EPYC), summing to 5.8 min.", "BoltzTraP2, band interpolation and Boltzmann transport, 5 runs (10 atoms): from 4 s (13 bands, 16 irreducible k-points) to 6 s (13 bands, 286 irreducible k-points) on 4 vCPUs (AMD EPYC), summing to 23 s.", "Together these used 95 vCPU-minutes."]}}